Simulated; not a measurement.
{"material": "Ru₂Si on BAs(001)", "family": "semiconductors under one contact", "design": {"semiconductor": "BAs", "face": "(001)", "contact": "Ru2Si"}, "name": "Ru₂Si on BAs(001)", "semiconductor": "BAs", "semiconductor_face": "(001)", "contact": "Ru2Si", "contact_structure": "Co₂Si type", "contact_space_group": "Pnma", "spin": "none, so any magnetic order is left out", "terminating_element": null, "segregated_element": null, "method": "Periodic cells of alternating semiconductor and contact, each with two interfaces and its own orientation of the contact, which takes the strain. The learned potential PET-MAD chose each cell's endings and arrangement. Our DFT code then relaxed all but the semiconductor's middle in r²SCAN (PAW, 480 eV). A barrier joins r²SCAN's Fermi level to the bulk's HSE06 band edges through the electrostatic potential in that middle, with spin–orbit coupling in the valence edge. It and the interface energy are means of the cell's two interfaces. The interface energy is against the bulk semiconductor and the strained contact, whose strain energy is the learned potential's, at the chemical potentials given, which are in the middle of any range that is left free, and against the pure element for any added atoms. That with no reservoir has each cell at the potentials that favour it least, of those that the two crystals allow. A relaxation has settled once its forces are under 0.12 eV/Å and the next step promises under 0.03 eV, or once they are under 0.35 eV/Å and two steps have gained under 0.03 eV.", "check_against_measurements": {"summary": "The calculated electron barriers were compared with 84 published values, for cleanly laid metals and a few silicides on 16 semiconductors, and their difference between two semiconductors under one contact was 0.42 eV off (root mean square), or 0.38 eV without two partly finished cases. Diamond, SiC, GaN and ZnO were then set aside, as their barriers had been 0.6 to 1.2 eV off in separate checks of changing the contact, and on the other eleven it was 0.30 eV off, against 0.58 eV for predicting none, with barriers that were 0.16 eV too low on average, and nearly 0.4 eV on ZnS, ZnTe and CdTe. The difference between two contacts on one III–V crystal was worse than predicting none, and so was that between two nitrides or other such compounds on Si or Ge. On Ge, counting a later comparison, six of the seven contacts that were calculated under 0.35 eV measure 0.49 to 0.60. The ordered alloys, InAs, GaSb, AlSb, AlP, BP, BAs, BeTe, CdSe, the polar faces of CdS, compound contacts on any of these but Si and Ge, hole barriers, interface energies and the effect of changing the face are unchecked.", "properties": {"electron barrier": {"bar": "missed, with an error in a change of 0.42 eV, against a bar of 0.40 and 1.50 for predicting no change, once two partly finished cases are counted", "least_change_taken_as_resolved": "0.45 eV"}}, "failed": {"a barrier's change between two contacts on one III–V crystal": "an error in a change of 0.22 eV, against a bar of 0.40 and 0.17 for predicting no change", "a barrier's change between two nitrides or other such compounds on Si or Ge": "an error in a change of 0.36 eV, against a bar of 0.40 and 0.26 for predicting no change"}}, "notes": ["with one cell, the barrier is that of the arrangement found, and another search could give a different one", "arsenic's chemical potential is against its layers as r²SCAN relaxed them, which lie much further apart than in grey arsenic", "every interface is clean and at 0 K; the search lets the outer 3 to 4 Å of each crystal mix, which for a reactive metal can take up most or all of the contact, as that may be only 11 Å thick", "the search is short and can miss the lowest arrangement, and the barriers have no image lowering or band bending", "the k-mesh is shifted to leave out the zone's centre, so states at a band's very edge aren't sampled; a negative barrier means that the Fermi level lies in the band, and its size is rough", "VASP supplied the band edges' small steps from the k-mesh to the true extrema, and the spin–orbit shift"], "caution": "Some of these results are doubtful; see the notes after them.", "electron_barrier_eV": 1.41, "hole_barrier_eV": 0.35, "hse06_band_gap_eV": 1.76, "interface_energy_J_per_m2": 1.14, "interface_energy_with_no_reservoir_J_per_m2": 1.49, "values_are": "means over the cells", "cells_without_a_result": 0, "barrier_standard_error_eV": 0.14, "barrier_standard_error_is": "from the 0.14 eV by which such a contact's cells usually scatter", "chemical_potentials_against_the_elements_eV": {"B": -0.1, "As": -0.1, "Ru": -0.3, "Si": -0.6}, "cells": [{"contact_face": "(100)", "contact_strains_percent": [2.4, -5.5], "area_angstrom2": 57.3, "formula": "As47B40Ru44Si25", "electron_barrier_eV": 1.41, "hole_barrier_eV": 0.35, "interface_energy_J_per_m2": 1.14, "rough_electron_barriers_at_the_semiconductors_upper_and_lower_faces_from_the_field_in_its_middle_eV": [1.29, 1.52], "k_mesh": [4, 4, 1], "largest_force_eV_per_angstrom": 0.063, "relaxation_settled": true, "thickest_mixed_layer_angstrom": 0.0, "contact_atoms": 69, "contact_atoms_over_3.6_angstrom_from_the_semiconductors": 50, "structure_from_the_learned_potential": {"lattice_angstrom": [[3.384, 6.769, 0.0], [-6.769, 3.384, 0.0], [-0.174, 2.082, 37.542]], "species": ["Si", "Si", "Ru", "Ru", "Ru", "Ru", "Ru", "Ru", "Si", "Si", "Ru", "Si", "Si", "Ru", "Ru", "Ru", "Si", "As", "As", "As", "As", "As", "B", "B", "B", "B", "B", "As", "As", "As", "As", "As", "B", "B", "B", "B", "B", "As", "As", "As", "As", "As", "B", "B", "B", "B", "B", "As", "As", "As", "As", "As", "B", "B", "B", "B", "B", "As", "As", "As", "As", "As", "B", "B", "B", "B", "B", "As", "As", "As", "As", "As", "B", "B", "B", "B", "B", "As", "As", "As", "As", "As", "B", "B", "B", "B", "B", "As", "As", "As", "As", "As", "B", "B", "B", "B", "B", "As", "As", "As", "As", "As", "As", "As", "Ru", "Ru", "Ru", "Si", "Si", "Ru", "Si", "Si", "Ru", "Ru", "Ru", "Ru", "Ru", "Si", "Si", "Ru", "Si", "Si", "Ru", "Ru", "Ru", "Ru", "Ru", "Ru", "Ru", "Ru", "Si", "Si", "Si", "Si", "Ru", "Ru", "Ru", "Ru", "Ru", "Ru", "Ru", "Ru", "Si", "Si", "Si", "Si", "Ru", "Ru", "Ru", "Ru", "Ru", "Ru", "Ru", "Ru", "Si", "Si"], "cartesian_positions_angstrom": [[-3.758, 2.051, -13.868], [-0.393, 0.369, -13.82], [1.853, 4.919, -13.668], [-1.484, 6.523, -13.53], [-2.59, 4.308, -12.855], [0.676, 2.615, -12.778], [-2.417, 8.866, -12.595], [0.942, 7.31, -12.514], [-4.759, 4.317, -11.911], [-1.431, 2.53, -11.658], [-0.245, 5.074, -11.421], [2.101, 5.357, -11.399], [-1.178, 7.291, -11.213], [-3.554, 6.638, -11.029], [-0.075, 0.514, -10.849], [-3.584, 2.667, -10.779], [0.881, 3.212, -10.499], [-3.398, 4.882, -9.162], [-3.38, 8.544, -9.146], [-0.041, 5.549, -9.001], [0.059, 1.762, -8.822], [0.016, 8.166, -8.781], [-1.745, 5.106, -7.863], [1.71, 5.134, -7.86], [-4.987, 5.024, -7.767], [-1.732, 8.431, -7.757], [-1.66, 1.703, -7.674], [-5.052, 6.786, -6.641], [-1.693, 3.436, -6.597], [-1.776, 6.75, -6.579], [-5.06, 3.363, -6.571], [1.745, 6.754, -6.544], [-0.015, 6.761, -5.408], [-3.374, 3.388, -5.379], [-3.417, 6.778, -5.364], [-6.741, 3.375, -5.351], [0.016, 3.397, -5.418], [-3.381, 1.689, -4.197], [-3.397, 5.08, -4.182], [-3.381, 8.458, -4.17], [0.006, 1.703, -4.195], [0.002, 5.077, -4.198], [1.692, 5.077, -2.992], [-1.692, 1.692, -2.992], [-1.692, 5.077, -2.992], [-1.692, 8.461, -2.992], [-5.077, 5.077, -2.992], [1.692, 6.769, -1.795], [-1.692, 3.384, -1.795], [-1.692, 6.769, -1.795], [-5.077, 3.384, -1.795], [1.692, 3.384, -1.795], [-3.384, 6.769, -0.598], [-6.769, 3.384, -0.598], [0.0, 3.384, -0.598], [0.0, 6.769, -0.598], [-3.384, 3.384, -0.598], [-3.384, 8.461, 0.598], [0.0, 1.692, 0.598], [0.0, 5.077, 0.598], [-3.384, 1.692, 0.598], [-3.384, 5.077, 0.598], [-1.692, 5.077, 1.795], [-1.692, 8.461, 1.795], [-5.077, 5.077, 1.795], [1.692, 5.077, 1.795], [-1.692, 1.692, 1.795], [-1.692, 6.769, 2.992], [-5.077, 3.384, 2.992], [-5.077, 6.769, 2.992], [1.692, 6.769, 2.992], [-1.692, 3.384, 2.992], [-0.001, 3.386, 4.191], [0.001, 6.76, 4.189], [-3.386, 3.374, 4.185], [-3.386, 6.772, 4.181], [-3.385, 10.162, 4.19], [0.015, 5.071, 5.395], [-3.382, 1.676, 5.386], [-3.39, 5.073, 5.362], [-3.388, 8.469, 5.376], [-0.011, 1.705, 5.396], [-1.703, 5.048, 6.548], [-1.7, 8.46, 6.56], [-5.073, 5.112, 6.568], [1.718, 5.086, 6.609], [-1.708, 1.664, 6.612], [-1.712, 6.735, 7.717], [-5.093, 3.418, 7.72], [-1.726, 3.371, 7.77], [-5.028, 6.793, 7.813], [1.711, 6.748, 7.865], [-0.005, 3.358, 8.908], [-3.467, 3.441, 8.948], [-0.077, 6.712, 8.95], [-6.679, 3.395, 9.043], [-3.285, 6.751, 9.046], [-0.285, 8.46, 9.998], [-0.292, 4.992, 10.106], [0.249, 1.75, 10.166], [-3.021, 8.47, 10.246], [-3.423, 5.074, 10.315], [-1.811, 1.897, 11.444], [1.613, 4.823, 11.55], [-5.147, 5.815, 12.095], [-1.751, 4.356, 12.074], [-1.299, 8.544, 12.244], [-0.757, 6.359, 12.715], [-3.343, 8.761, 13.152], [1.604, 6.859, 13.106], [-3.826, 4.302, 13.23], [-0.382, 2.442, 13.42], [-2.877, 6.454, 13.884], [0.535, 4.551, 13.954], [-5.939, 3.951, 14.23], [-2.625, 2.544, 14.185], [-0.396, 7.053, 14.992], [-1.484, 4.818, 15.218], [-4.936, 6.313, 15.17], [-3.909, 8.601, 15.363], [1.88, 7.36, 15.609], [-1.529, 8.974, 15.786], [-0.401, 2.764, 15.865], [-3.709, 4.461, 15.82], [0.649, 5.164, 16.663], [-2.549, 6.762, 16.642], [-2.836, 2.081, 16.943], [-6.244, 3.811, 16.976], [-1.7, 4.374, 17.731], [-5.066, 6.16, 17.663], [-0.585, 6.657, 18.021], [-3.976, 8.333, 17.966], [-0.547, 2.436, 18.403], [-3.966, 4.145, 18.322], [1.699, 6.968, 18.576], [-1.696, 8.658, 18.546], [0.526, 4.632, 19.346], [-2.854, 6.317, 19.333], [-2.632, 2.583, 19.64], [-5.973, 4.279, 19.634], [-0.398, 7.016, 20.459], [-3.769, 8.721, 20.398], [-1.514, 4.766, 20.62], [-4.893, 6.486, 20.623], [1.875, 7.327, 21.046], [-1.502, 9.032, 21.012], [-0.393, 2.77, 21.253], [-3.776, 4.498, 21.25], [0.815, 5.087, 22.024], [-2.651, 6.841, 22.029], [-2.879, 2.118, 22.348], [-6.234, 3.745, 22.333], [-1.67, 4.449, 23.107], [-5.08, 6.119, 23.129], [-0.565, 6.659, 23.201], [-3.952, 8.349, 23.434]]}, "structure_relaxed_in_r2scan": {"lattice_angstrom": [[3.384, 6.769, 0.0], [-6.769, 3.384, 0.0], [-0.195, 2.102, 37.637]], "species": ["Si", "Si", "Ru", "Ru", "Ru", "Ru", "Ru", "Ru", "Si", "Si", "Ru", "Si", "Si", "Ru", "Ru", "Ru", "Si", "As", "As", "As", "As", "As", "B", "B", "B", "B", "B", "As", "As", "As", "As", "As", "B", "B", "B", "B", "B", "As", "As", "As", "As", "As", "B", "B", "B", "B", "B", "As", "As", "As", "As", "As", "B", "B", "B", "B", "B", "As", "As", "As", "As", "As", "B", "B", "B", "B", "B", "As", "As", "As", "As", "As", "B", "B", "B", "B", "B", "As", "As", "As", "As", "As", "B", "B", "B", "B", "B", "As", "As", "As", "As", "As", "B", "B", "B", "B", "B", "As", "As", "As", "As", "As", "As", "As", "Ru", "Ru", "Ru", "Si", "Si", "Ru", "Si", "Si", "Ru", "Ru", "Ru", "Ru", "Ru", "Si", "Si", "Ru", "Si", "Si", "Ru", "Ru", "Ru", "Ru", "Ru", "Ru", "Ru", "Ru", "Si", "Si", "Si", "Si", "Ru", "Ru", "Ru", "Ru", "Ru", "Ru", "Ru", "Ru", "Si", "Si", "Si", "Si", "Ru", "Ru", "Ru", "Ru", "Ru", "Ru", "Ru", "Ru", "Si", "Si"], "cartesian_positions_angstrom": [[-3.769, 2.002, -13.926], [-0.409, 0.328, -13.91], [1.838, 4.891, -13.635], [-1.45, 6.515, -13.543], [-2.615, 4.345, -12.882], [0.708, 2.606, -12.788], [-2.425, 8.867, -12.607], [0.98, 7.312, -12.534], [-4.784, 4.258, -11.959], [-1.423, 2.595, -11.75], [-0.274, 5.091, -11.422], [2.092, 5.38, -11.391], [-1.158, 7.323, -11.237], [-3.544, 6.675, -11.044], [-0.078, 0.512, -10.822], [-3.542, 2.677, -10.793], [0.88, 3.224, -10.496], [-3.404, 4.92, -9.148], [-3.391, 8.55, -9.118], [-0.046, 5.518, -8.97], [0.07, 1.775, -8.805], [-0.0, 8.149, -8.789], [-1.753, 5.1, -7.855], [1.707, 5.127, -7.853], [-4.98, 5.036, -7.76], [-1.729, 8.433, -7.75], [-1.672, 1.701, -7.686], [-5.056, 6.787, -6.621], [-1.7, 3.427, -6.59], [-1.774, 6.75, -6.566], [-5.058, 3.367, -6.565], [1.741, 6.757, -6.544], [-0.014, 6.762, -5.402], [-3.376, 3.384, -5.373], [-3.416, 6.776, -5.355], [-6.742, 3.377, -5.354], [0.011, 3.394, -5.412], [-3.381, 1.686, -4.192], [-3.398, 5.076, -4.18], [-3.381, 8.46, -4.169], [0.004, 1.703, -4.193], [0.001, 5.075, -4.197], [1.692, 5.077, -2.992], [-1.692, 1.692, -2.992], [-1.692, 5.077, -2.992], [-1.692, 8.461, -2.992], [-5.077, 5.077, -2.992], [1.692, 6.769, -1.795], [-1.692, 3.384, -1.795], [-1.692, 6.769, -1.795], [-5.077, 3.384, -1.795], [1.692, 3.384, -1.795], [-3.384, 6.769, -0.598], [-6.769, 3.384, -0.598], [0.0, 3.384, -0.598], [0.0, 6.769, -0.598], [-3.384, 3.384, -0.598], [-3.384, 8.461, 0.598], [0.0, 1.692, 0.598], [0.0, 5.077, 0.598], [-3.384, 1.692, 0.598], [-3.384, 5.077, 0.598], [-1.692, 5.077, 1.795], [-1.692, 8.461, 1.795], [-5.077, 5.077, 1.795], [1.692, 5.077, 1.795], [-1.692, 1.692, 1.795], [-1.692, 6.769, 2.992], [-5.077, 3.384, 2.992], [-5.077, 6.769, 2.992], [1.692, 6.769, 2.992], [-1.692, 3.384, 2.992], [0.001, 3.384, 4.186], [0.003, 6.758, 4.186], [-3.384, 3.373, 4.18], [-3.385, 6.768, 4.177], [-3.382, 10.16, 4.187], [0.015, 5.067, 5.388], [-3.38, 1.674, 5.378], [-3.386, 5.07, 5.357], [-3.382, 8.462, 5.369], [-0.004, 1.703, 5.388], [-1.7, 5.04, 6.541], [-1.693, 8.451, 6.55], [-5.067, 5.106, 6.559], [1.723, 5.08, 6.594], [-1.7, 1.666, 6.597], [-1.703, 6.721, 7.709], [-5.08, 3.408, 7.704], [-1.717, 3.362, 7.767], [-5.023, 6.79, 7.8], [1.721, 6.747, 7.835], [0.007, 3.358, 8.914], [-3.458, 3.433, 8.944], [-0.057, 6.698, 8.93], [-6.674, 3.393, 9.016], [-3.288, 6.734, 9.029], [-0.257, 8.439, 9.974], [-0.251, 4.998, 10.114], [0.259, 1.741, 10.158], [-3.047, 8.46, 10.206], [-3.436, 5.048, 10.306], [-1.812, 1.868, 11.426], [1.658, 4.805, 11.568], [-5.164, 5.822, 12.128], [-1.775, 4.297, 12.084], [-1.244, 8.462, 12.254], [-0.759, 6.292, 12.672], [-3.28, 8.776, 13.175], [1.637, 6.848, 13.108], [-3.841, 4.298, 13.241], [-0.4, 2.446, 13.436], [-2.874, 6.431, 13.901], [0.46, 4.584, 14.001], [-5.947, 3.976, 14.27], [-2.617, 2.566, 14.231], [-0.435, 7.156, 14.911], [-1.491, 4.88, 15.328], [-4.944, 6.372, 15.203], [-3.913, 8.614, 15.36], [1.818, 7.318, 15.653], [-1.556, 9.0, 15.907], [-0.419, 2.76, 15.894], [-3.746, 4.489, 15.847], [0.613, 5.222, 16.703], [-2.552, 6.78, 16.679], [-2.838, 2.082, 16.957], [-6.292, 3.839, 16.992], [-1.722, 4.376, 17.762], [-5.083, 6.199, 17.676], [-0.628, 6.643, 18.11], [-3.998, 8.365, 17.969], [-0.548, 2.472, 18.463], [-3.988, 4.191, 18.356], [1.667, 6.983, 18.634], [-1.708, 8.679, 18.572], [0.515, 4.66, 19.414], [-2.878, 6.334, 19.393], [-2.651, 2.605, 19.664], [-5.996, 4.286, 19.66], [-0.413, 7.033, 20.524], [-3.778, 8.738, 20.406], [-1.539, 4.78, 20.681], [-4.924, 6.481, 20.668], [1.871, 7.345, 21.087], [-1.507, 9.069, 21.046], [-0.415, 2.792, 21.308], [-3.795, 4.512, 21.328], [0.82, 5.094, 22.099], [-2.69, 6.883, 22.091], [-2.877, 2.132, 22.383], [-6.269, 3.738, 22.391], [-1.681, 4.472, 23.193], [-5.116, 6.112, 23.195], [-0.572, 6.705, 23.168], [-3.955, 8.376, 23.503]]}}], "notes_on_the_results": {"notes": ["in cell 1 the two interfaces together are rich in the semiconductor's anions, as the search could choose among a face's endings and add atoms; a real contact with fewer to draw on could have another barrier", "the search could add or remove atoms at the chemical potentials given, as if from a reservoir, and the interface energy includes what that gained; had the two crystals been their only source, with pure elements left over, the same cells would give 1.49 J/m², or less if those elements reacted in turn"]}, "run_times": ["structure search with the learned potential PET-MAD (156 atoms): 657 s on 16 vCPUs (Intel Xeon).", "r²SCAN relaxation in our DFT code (156 atoms): 420 s on 16 vCPUs (Intel Xeon).", "r²SCAN single point in our DFT code (156 atoms): 2,201 s on 16 vCPUs (Intel Xeon)."]}